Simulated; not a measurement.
{"formula": "Ce2Ir5B4", "space_group": "Fmmm", "property": "electric field gradients and quadrupole couplings", "method": {"name": "r²SCAN", "program": "dft", "known_error": "These runs use the DFT code's usual PAW data, as the ground state did."}, "notes": ["The gradients are for atoms at rest. Vzz is the tensor's principal value of largest size. A coupling is the size of eQVzz/h, for the isotope's tabulated quadrupole moment Q (Stone, IAEA, INDC(NDS)-0833, 2021). A site's number counts its element's sites in the structure's order.", "Spin–orbit coupling is left out, which can move the gradients at and beside Ce and Ir. In our tests it moved some heavy elements' by next to nothing, and Bi's in Bi₂Se₃ by over half.", "The gradients are those of the magnetic state, whose order, uneven filling of the orbitals or slight distortion can give a site a gradient or an asymmetry that the structure's symmetry forbids. Where it makes a site's atoms differ, the largest is given. An NQR line leaves out the hyperfine field of that order, which would split it.", "The remaining notes are on the crystal's structure and ground state.", "r²SCAN leaves the 4f electron of trivalent Ce at the Fermi level, which can make an insulator a metal. A partly filled 4f shell has several states in r²SCAN, and a calculation can end in one that is up to 0.1 eV per atom above the lowest.", "r²SCAN can give a metal moments that are too large, or that the real one lacks, and can choose the wrong order."], "caution": "Some of these results are doubtful; see the notes after them.", "structure": {"cell": {"a": 5.523, "b": 9.952, "c": 11.325}, "sites": [["Ce", "8i", 0, 0, 0.3614], ["Ir", "4a", 0, 0, 0], ["Ir", "8e", 0.25, 0.25, 0], ["Ir", "8f", 0.25, 0.25, 0.25], ["B", "16m", 0, 0.1586, 0.1317]], "relaxed_in": "r²SCAN", "starting_structure": "a calculated one from the Alexandria database"}, "values": {"sites": {"Ce": {"Vzz_1e21_V_per_m2": null}, "Ir1": {"Vzz_1e21_V_per_m2": -22.5, "asymmetry": 0.54, "Vzz_axis": "along c", "isotope": "191Ir", "quadrupole_coupling_size_MHz": 444, "highest_NQR_line_MHz": 233}, "Ir2": {"Vzz_1e21_V_per_m2": 13.6, "asymmetry": 0.21, "Vzz_axis": "along b", "isotope": "191Ir", "quadrupole_coupling_size_MHz": 268, "highest_NQR_line_MHz": 135}, "Ir3": {"Vzz_1e21_V_per_m2": 9.3, "asymmetry": 0.35, "Vzz_axis": "along b", "isotope": "191Ir", "quadrupole_coupling_size_MHz": 183, "highest_NQR_line_MHz": 93.6}, "B": {"Vzz_1e21_V_per_m2": 0.73, "asymmetry": 0.63, "isotope": "11B", "quadrupole_coupling_size_MHz": 0.721, "highest_NQR_line_MHz": 0.384}}}, "ground_state": {"method": "r²SCAN", "program": "dft", "energy_above_hull_meV_per_atom": 0, "magnetic_order": "ferromagnetic"}, "notes_on_the_results": {"notes": ["In 10²¹ V/m², Vzz comes out as −9.59 (asymmetry 0.85) at Ce. That isn't given as a value, since the f shell may be partly filled, and this calculation can't be relied on for which of its orbitals are filled.", "By Löwdin's projections in the DFT code, Ir1's d orbitals hold 7.80 electrons, and dxy + dx²−y² − (dxz + dyz)/2 − dz² is +0.02, with z along the axis of Vzz; Ir2's d orbitals hold 7.83 electrons, and dxy + dx²−y² − (dxz + dyz)/2 − dz² is −0.11, with z along the axis of Vzz; Ir3's d orbitals hold 7.78 electrons, and dxy + dx²−y² − (dxz + dyz)/2 − dz² is −0.31, with z along the axis of Vzz. These counts move charge from anions to cations, so they compare only between sites with like neighbours, and to about 0.03 electron. A positive imbalance makes Vzz more positive, but uneven p orbitals, which aren't counted, often outweigh it.", "The gradient at Ir1, Ir2 and Ir3 is less sure than the known error says.", "At B, a coarser mesh of k-points may change the gradient by up to a quarter, or by 0.04 × 10²¹ V/m² where it is small.", "Where the asymmetry is near 1, Vzz's sign and axis say little."]}, "run_times": {"this_property": ["r²SCAN single point with electric field gradients (11 atoms, 1,372 k-points, spin-polarised): 79 s on 16 vCPUs (Intel Xeon).", "r²SCAN single point with electric field gradients on a coarser k-mesh as a check (11 atoms, 640 k-points, spin-polarised): 2.1 min on 4 vCPUs (Intel Xeon).", "r²SCAN single point (11 atoms, 768 k-points, spin-polarised): 70 s on 16 vCPUs (Intel Xeon).", "Together these used 48 vCPU-minutes."]}}